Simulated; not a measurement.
{"formula": "Ni5SbAs", "space_group": "P4/mmm", "property": "electric field gradients and quadrupole couplings", "method": {"name": "r²SCAN", "program": "our DFT code", "known_error": "In our tests on 74 crystals, none a known magnet or with a U, 83 quadrupole couplings lay typically 10% from the measured ones, but small ones can be far off, and in four salts with nearly degenerate d orbitals Fe's Mössbauer splittings were mostly 1.6 to 3 times too large."}, "notes": ["The gradients are for atoms at rest. Vzz is the tensor's principal value of largest size. A coupling is the size of eQVzz/h, for the isotope's tabulated quadrupole moment Q (Stone, IAEA, INDC(NDS)-0833, 2021). A site's number counts its element's sites in the structure's order.", "Spin–orbit coupling is left out, which can move the gradients at and beside Sb. In our tests it moved some heavy elements' by next to nothing, and Bi's in Bi₂Se₃ by over half.", "The gradients are those of the magnetic state, whose order, uneven filling of the orbitals or slight distortion can give a site a gradient or an asymmetry that the structure's symmetry forbids. Where it makes a site's atoms differ, the largest is given. An NQR line leaves out the hyperfine field of that order, which would split it."], "caution": "Some of these results are doubtful; see the notes after them.", "values": {"sites": {"Ni1": {"Vzz_1e21_V_per_m2": -1.81, "asymmetry": 0.0, "isotope": "61Ni", "quadrupole_coupling_size_MHz": 7.1, "highest_NQR_line_MHz": 3.55}, "Ni2": {"Vzz_1e21_V_per_m2": 0.6, "asymmetry": 0.1, "isotope": "61Ni", "quadrupole_coupling_size_MHz": 2.34, "highest_NQR_line_MHz": 1.17}, "Sb": {"Vzz_1e21_V_per_m2": -2.27, "asymmetry": 0.0, "isotope": "121Sb", "quadrupole_coupling_size_MHz": 29.7, "highest_NQR_line_MHz": 8.92}, "As": {"Vzz_1e21_V_per_m2": 5.64, "asymmetry": 0.0, "Vzz_axis": "along c", "isotope": "75As", "quadrupole_coupling_size_MHz": 42.4, "highest_NQR_line_MHz": 21.2}}}, "structure": {"cell": {"a": 3.761, "c": 6.345}, "sites": [["Ni", "1a", 0, 0, 0], ["Ni", "4i", 0, 0.5, 0.283], ["Sb", "1c", 0.5, 0.5, 0], ["As", "1b", 0, 0, 0.5]], "relaxed_in": "r²SCAN", "starting_structure": "a calculated one from the Alexandria database"}, "ground_state": {"method": "r²SCAN", "program": "our DFT code", "energy_above_hull_meV_per_atom": 12, "magnetic_order": "ferromagnetic", "kind_of_order_is_decided_in_this_method": false}, "notes_on_the_results": {"notes": ["By Löwdin's projections, As's p orbital along the axis of Vzz holds 1.28 electrons, and the two across it 1.34 each on average. These counts move charge from anions to cations, so they compare only between sites with like neighbours, and to about 0.03 electron. In our tests an imbalance of under 0.2 electron followed the gradient poorly.", "The gradient at Ni1 and Ni2 is less sure than the known error says. In our repeats of gradients over 0.3 × 10²¹ V/m² that passed our other checks, our DFT code's and VASP's sizes differed by over a quarter at 17 of 48 sites of Ni and 12 of 44 of Ir, against 4% of all others.", "At Ni1, Ni2 and Sb, a coarser mesh of k-points may change the gradient by up to a quarter, or by 0.04 × 10²¹ V/m² where it is small.", "The remaining notes are on the crystal's structure and ground state.", "The magnetic order is undecided, since the lowest states are too close to rank with confidence. DFT often gives a metal weak moments that the real one lacks, so this one's may not be real.", "The moments vanish in a run with spin–orbit coupling, so the magnetic order that is given may exist only without it."]}, "run_times": {"this_property": ["Our DFT code, r²SCAN single point with electric field gradients, 2 runs (7 atoms, spin-polarised): 58 s (2,016 k-points) and 1.8 min (4,356 k-points) on 16 vCPUs (AMD EPYC).", "Our DFT code, r²SCAN single point (7 atoms, 968 k-points, spin-polarised): 2.5 min on 4 vCPUs (AMD EPYC).", "Together these used 54 vCPU-minutes."]}}